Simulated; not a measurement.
{"formula": "TiRh", "space_group": "P4/mmm", "property": "relaxed structure and ground state", "method": {"name": "SCAN", "program": "VASP 6.6.1", "in_general": "The crystal is relaxed with density functional theory in VASP, a plane-wave PAW code, using SCAN, a meta-GGA functional, with spin. DFT starts from a learned potential's guess (PET-MAD or PET-OMat) where that lies near the starting structure, and from the starting structure too where the guess goes far. A few collinear magnetic orders are tried wherever a moment survives, and the relaxation keeps the starting symmetry unless such an order lowers it. All this is at 0 K, for perfectly ordered crystals, without zero-point energy, spin–orbit coupling, a Hubbard U or long-range dispersion forces. VASP gives the energies, forces and stresses, and our own optimiser moves the atoms and the cell, with the stress corrected for the finite cutoff."}, "structure": {"cell": {"a": 2.924, "c": 3.405}, "sites": [["Ti", "1a", 0, 0, 0], ["Rh", "1d", 0.5, 0.5, 0.5]], "relaxed_in": "SCAN", "starting_structure": "a calculated one from the Materials Project", "before_relaxation": {"space_group": "P4/mmm", "cell": {"a": 2.941, "c": 3.411}, "sites": [["Ti", "1a", 0, 0, 0], ["Rh", "1d", 0.5, 0.5, 0.5]]}}, "values": {"volume_Å3_per_atom": 14.55, "density_g_per_cm3": 8.6, "formation_energy_eV_per_atom": -0.885, "band_gap_eV": 0.0, "magnetic_order": "none"}, "notes_on_the_results": {"notes": ["Relaxed TiRh: space group P4/mmm, 2 atoms in the primitive cell, 14.55 Å³ per atom, 8.60 g/cm³", "Neighbours: Ti has 8 Rh at 2.68 Å and 6 Ti (4 at 2.92 and 2 at 3.40 Å). Rh has 8 Ti at 2.68 Å and 4 Rh at 2.92 Å [cuboctahedron].", "Formation energy: −0.885 eV per atom, from ω-Ti (space group P6/mmm, ferrimagnetic in SCAN, unlike the real metal; SCAN puts this form 27 meV per atom lower than hcp Ti) and fcc Rh (space group Fm-3m).", "Magnetism: no moments.", "This is the lowest state found from seven collinear starts. On the structure relaxed from parallel spins, rougher runs with fewer k-points give the states these energies in meV per Ti, by the share of Ti–Ti pairs that are opposed: all at 3.38 Å (0.2 μB on Ti), −1.6; no moments, 0. With each relaxed and with the full k-points, none of them keeps its moments.", "Band gap (SCAN): none, so it is a metal. The density of states at the Fermi level, averaged over about 0.1 eV, is 1.15 per eV per atom."]}, "run_times": {"this_calculation": ["VASP, SCAN single point, 10 runs (light settings): from 34 s (2 atoms, 1,372 k-points) to 3.4 min (4 atoms, 686 k-points, spin-polarised) on 4 vCPUs (Intel Xeon), summing to 14 min.", "The learned potential PET-OMat, finite-difference Hessian to precondition DFT's relaxation, 5 runs: from 6 s (4 atoms) to 10 s (2 atoms) on 4 vCPUs, summing to 42 s.", "VASP, SCAN relaxation, 6 runs (4 steps): from 2.4 min (2 atoms, 1,536 k-points, spin-polarised) to 18 min (4 atoms, 1,936 k-points, spin-polarised) on 16 vCPUs (Intel Xeon), summing to 45 min.", "VASP, SCAN single point with band energies (2 atoms, 1,452 k-points, bands at 342 k-points): 80 s on 4 vCPUs (Intel Xeon).", "Together these used 13 vCPU-hours."]}}